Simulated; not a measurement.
{"series": "AlN with 4 X on cation sites and 4 Zr on cation sites, in a cell of 48 formula units, as a film at +1% strain", "what_changes": "the element X", "about": "These values are gathered from the members' own records, and the series may have further members that aren't given here. A pair of members is compared in the methods that have both. The methods disagree on it if two put it in opposite orders, each by more than any stated margin, and it's otherwise too close to tell if one is within that margin. Signs are counted likewise. A percentage is null where the mean size is within the margin. Agreement between methods doesn't show that they're right.", "quantities": [{"quantity": "the wurtzite phase's gap, in eV", "methods_and_checks": ["DFT, from structures that the learned potential PET-MAD proposed. Each semilocal functional has its own relaxations, and any other method is a single point on those of r²SCAN+rVV10. A film is a bulk cell, strained from its own composition's stress-free wurtzite phase. The gap counts a defect's level. The nearest checks against measurements follow. The HSE06 gap, against AlScN, AlBN, AlYN and ZnMgO films: 12% off on 13 values (mark 10%); the changes are 39% off; 7 of 8 go the right way. This missed our marks."], "members": [{"member": "Mg", "r²SCAN+rVV10": 2.88, "r²SCAN": 2.9, "PBEsol": 2.48, "LDA": 2.46, "HSE06": 3.68}, {"member": "Ca", "r²SCAN+rVV10": 2.63, "r²SCAN": 2.64, "PBEsol": 2.26, "LDA": 2.24, "HSE06": 3.45}, {"member": "Zn", "r²SCAN+rVV10": 2.67, "r²SCAN": 2.69, "PBEsol": 2.31, "LDA": 2.29, "HSE06": 3.5}], "agreement": {"margin": 0.03, "all methods": {"on_each_member's_sign": {"agree": 3, "disagree": 0}, "on_each_pair's_order": {"agree": 3, "disagree": 0}}, "r²SCAN against r²SCAN+rVV10": {"on_each_member's_sign": {"agree": 3, "disagree": 0}, "on_each_pair's_order": {"agree": 3, "disagree": 0}, "mean_difference": 0.0167, "mean_absolute_difference_as_percent_of_the_mean_size": 0.6, "mean_absolute_difference_in_changes_between_members_as_percent_of_their_mean_size": 4.0}, "PBEsol against r²SCAN+rVV10": {"on_each_member's_sign": {"agree": 3, "disagree": 0}, "on_each_pair's_order": {"agree": 3, "disagree": 0}, "mean_difference": -0.377, "mean_absolute_difference_as_percent_of_the_mean_size": 13.8, "mean_absolute_difference_in_changes_between_members_as_percent_of_their_mean_size": 16.0}, "LDA against r²SCAN+rVV10": {"on_each_member's_sign": {"agree": 3, "disagree": 0}, "on_each_pair's_order": {"agree": 3, "disagree": 0}, "mean_difference": -0.397, "mean_absolute_difference_as_percent_of_the_mean_size": 14.5, "mean_absolute_difference_in_changes_between_members_as_percent_of_their_mean_size": 16.0}, "HSE06 against r²SCAN+rVV10": {"on_each_member's_sign": {"agree": 3, "disagree": 0}, "on_each_pair's_order": {"agree": 3, "disagree": 0}, "mean_difference": 0.817, "mean_absolute_difference_as_percent_of_the_mean_size": 30.0, "mean_absolute_difference_in_changes_between_members_as_percent_of_their_mean_size": 12.0}}}, {"quantity": "the barrier to uniform reversal by the layered hexagonal structure, in meV per formula unit", "methods_and_checks": ["DFT, from structures that the learned potential PET-MAD proposed. Each semilocal functional has its own relaxations, and any other method is a single point on those of r²SCAN+rVV10. A film is a bulk cell, strained from its own composition's stress-free wurtzite phase. A barrier is its top over the starting state, so it leaves out the larger climb from any lower structure on the way. Barriers have no measured values. The nearest checks against measurements follow, for r²SCAN+rVV10. The steepest slope of a uniform reversal's energy against its polarisation, in stress-free cells, against alloy films' coercive fields: 4.0 times as large on 9 values (mark 50%). This missed our marks. In clamped AlScN it's 6 times. Films switch by nuclei and moving walls. That slope's relative changes, against those of coercive fields: the changes are 39% off; 12 of 14 go the right way. This met our marks."], "members": [{"member": "Mg", "r²SCAN+rVV10": 256.7, "r²SCAN": 263.2, "PBEsol": 222.9, "LDA": 223.5, "HSE06": 252.3}, {"member": "Ca", "r²SCAN+rVV10": 297.6, "r²SCAN": 304.1, "PBEsol": 256.0, "LDA": 256.8, "HSE06": 293.6}, {"member": "Zn", "r²SCAN+rVV10": 292.0, "r²SCAN": 297.8, "PBEsol": 257.3, "LDA": 261.8, "HSE06": 288.8}], "agreement": {"margin": 2.0, "all methods": {"on_each_member's_sign": {"agree": 3, "disagree": 0}, "on_each_pair's_order": {"agree": 2, "disagree": 1}}, "r²SCAN against r²SCAN+rVV10": {"on_each_member's_sign": {"agree": 3, "disagree": 0}, "on_each_pair's_order": {"agree": 3, "disagree": 0}, "mean_difference": 6.27, "mean_absolute_difference_as_percent_of_the_mean_size": 2.2, "mean_absolute_difference_in_changes_between_members_as_percent_of_their_mean_size": 1.7}, "PBEsol against r²SCAN+rVV10": {"on_each_member's_sign": {"agree": 3, "disagree": 0}, "on_each_pair's_order": {"agree": 2, "disagree": 0, "too_close_to_tell": 1}, "mean_difference": -36.7, "mean_absolute_difference_as_percent_of_the_mean_size": 13.0, "mean_absolute_difference_in_changes_between_members_as_percent_of_their_mean_size": 19.1}, "LDA against r²SCAN+rVV10": {"on_each_member's_sign": {"agree": 3, "disagree": 0}, "on_each_pair's_order": {"agree": 2, "disagree": 1}, "mean_difference": -34.7, "mean_absolute_difference_as_percent_of_the_mean_size": 12.3, "mean_absolute_difference_in_changes_between_members_as_percent_of_their_mean_size": 25.9}, "HSE06 against r²SCAN+rVV10": {"on_each_member's_sign": {"agree": 3, "disagree": 0}, "on_each_pair's_order": {"agree": 3, "disagree": 0}, "mean_difference": -3.87, "mean_absolute_difference_as_percent_of_the_mean_size": 1.4, "mean_absolute_difference_in_changes_between_members_as_percent_of_their_mean_size": 2.9}}}, {"quantity": "the barrier on the lowest free path found, in meV per formula unit", "methods_and_checks": ["DFT, from structures that the learned potential PET-MAD proposed. Each semilocal functional has its own relaxations, and any other method is a single point on those of r²SCAN+rVV10. A film is a bulk cell, strained from its own composition's stress-free wurtzite phase. A barrier is its top over the starting state, so it leaves out the larger climb from any lower structure on the way. On a free path the rows of atoms needn't reverse in step, so its barrier depends on the cell's size. The main method is r²SCAN+rVV10. The other methods have only the saddle that is highest in the main one. Barriers have no measured values. The nearest checks against measurements follow, for r²SCAN+rVV10. The steepest slope of a uniform reversal's energy against its polarisation, in stress-free cells, against alloy films' coercive fields: 4.0 times as large on 9 values (mark 50%). This missed our marks. In clamped AlScN it's 6 times. Films switch by nuclei and moving walls. That slope's relative changes, against those of coercive fields: the changes are 39% off; 12 of 14 go the right way. This met our marks."], "members": [{"member": "Mg", "r²SCAN+rVV10": 75.4, "r²SCAN": 73.0, "PBEsol": 73.0, "LDA": 74.9, "HSE06": 72.9}, {"member": "Ca", "r²SCAN+rVV10": 67.5, "r²SCAN": 64.8, "PBEsol": 64.6, "LDA": 66.8, "HSE06": 64.3}, {"member": "Zn", "r²SCAN+rVV10": 80.6, "r²SCAN": 78.0, "PBEsol": 77.3, "LDA": 79.9, "HSE06": 78.2}], "agreement": {"margin": 2.0, "all methods": {"on_each_member's_sign": {"agree": 3, "disagree": 0}, "on_each_pair's_order": {"agree": 3, "disagree": 0}}, "r²SCAN against r²SCAN+rVV10": {"on_each_member's_sign": {"agree": 3, "disagree": 0}, "on_each_pair's_order": {"agree": 3, "disagree": 0}, "mean_difference": -2.57, "mean_absolute_difference_as_percent_of_the_mean_size": 3.4, "mean_absolute_difference_in_changes_between_members_as_percent_of_their_mean_size": 2.3}, "PBEsol against r²SCAN+rVV10": {"on_each_member's_sign": {"agree": 3, "disagree": 0}, "on_each_pair's_order": {"agree": 3, "disagree": 0}, "mean_difference": -2.87, "mean_absolute_difference_as_percent_of_the_mean_size": 3.8, "mean_absolute_difference_in_changes_between_members_as_percent_of_their_mean_size": 6.9}, "LDA against r²SCAN+rVV10": {"on_each_member's_sign": {"agree": 3, "disagree": 0}, "on_each_pair's_order": {"agree": 3, "disagree": 0}, "mean_difference": -0.633, "mean_absolute_difference_as_percent_of_the_mean_size": 0.9, "mean_absolute_difference_in_changes_between_members_as_percent_of_their_mean_size": 1.5}, "HSE06 against r²SCAN+rVV10": {"on_each_member's_sign": {"agree": 3, "disagree": 0}, "on_each_pair's_order": {"agree": 3, "disagree": 0}, "mean_difference": -2.7, "mean_absolute_difference_as_percent_of_the_mean_size": 3.6, "mean_absolute_difference_in_changes_between_members_as_percent_of_their_mean_size": 6.1}}}, {"quantity": "the polarisation that reverses by the layered hexagonal structure, in μC/cm²", "methods_and_checks": ["DFT, from structures that the learned potential PET-MAD proposed. Each semilocal functional has its own relaxations, and any other method is a single point on those of r²SCAN+rVV10. A film is a bulk cell, strained from its own composition's stress-free wurtzite phase. The nearest checks against measurements follow, for r²SCAN+rVV10. The polarisation, against the remanent one of AlScN, AlBN, AlYN, AlGdN, GaScN and ZnMgO films: 7% off on 15 values (mark 10%); the changes are 37% off; 6 of 6 go the right way. This met our marks."], "members": [{"member": "Mg", "r²SCAN+rVV10": 118.3, "r²SCAN": 118.3, "PBEsol": 116.7, "LDA": 118.0}, {"member": "Ca", "r²SCAN+rVV10": 116.6, "r²SCAN": 116.7, "PBEsol": 115.2, "LDA": 116.3}, {"member": "Zn", "r²SCAN+rVV10": 120.0, "r²SCAN": 120.0, "PBEsol": 118.6, "LDA": 120.3}], "agreement": {"margin": 0.3, "all methods": {"on_each_member's_sign": {"agree": 3, "disagree": 0}, "on_each_pair's_order": {"agree": 3, "disagree": 0}}, "r²SCAN against r²SCAN+rVV10": {"on_each_member's_sign": {"agree": 3, "disagree": 0}, "on_each_pair's_order": {"agree": 3, "disagree": 0}, "mean_difference": 0.0333, "mean_absolute_difference_as_percent_of_the_mean_size": 0.0, "mean_absolute_difference_in_changes_between_members_as_percent_of_their_mean_size": 2.9}, "PBEsol against r²SCAN+rVV10": {"on_each_member's_sign": {"agree": 3, "disagree": 0}, "on_each_pair's_order": {"agree": 3, "disagree": 0}, "mean_difference": -1.47, "mean_absolute_difference_as_percent_of_the_mean_size": 1.2, "mean_absolute_difference_in_changes_between_members_as_percent_of_their_mean_size": 5.9}, "LDA against r²SCAN+rVV10": {"on_each_member's_sign": {"agree": 3, "disagree": 0}, "on_each_pair's_order": {"agree": 3, "disagree": 0}, "mean_difference": -0.1, "mean_absolute_difference_as_percent_of_the_mean_size": 0.3, "mean_absolute_difference_in_changes_between_members_as_percent_of_their_mean_size": 17.6}}}]}